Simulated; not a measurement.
{"formula": "Cs2Li2PaSe4", "space_group": "C2/m", "property": "band gap", "method": {"name": "HSE06, without phonons or spin–orbit coupling", "program": "dft", "known_error": "We have no test on such magnets, and in our tests on four magnetic dioxides of actinides HSE06 missed the measured gap by 0.3 eV on average."}, "notes": ["Whether the gap is direct is judged in the zone of the magnetic cell, which is twice as large as the crystal's primitive cell and folds its bands.", "Spin–orbit coupling, which is left out, splits a partly filled f shell, and may change this gap markedly.", "The remaining notes are on the crystal's structure and ground state.", "Few compounds of Pa have been made, so a missing competing phase is likelier than usual.", "A partly filled 5f shell has several states in r²SCAN, and a calculation can end in one that is up to 0.1 eV per atom above the lowest, with another gap and another ranking of the magnetic orders.", "r²SCAN puts the filled 5f levels of protactinium too high and the empty ones too low, so the real gap may be much wider than r²SCAN's.", "r²SCAN+rVV10 can choose the wrong magnetic order, or give one to a crystal that really has none."], "caution": "The crystal's structure or ground state is in some doubt; see the notes after the results.", "structure": {"cell": {"a": 15.706, "b": 4.332, "c": 8.205, "beta": 108.75}, "sites": [["Cs", "4i", 0.1397, 0, 0.563], ["Li", "4i", 0.319, 0, 0.0139], ["Pa", "2a", 0, 0, 0], ["Se", "4i", 0.191, 0, 0.1529], ["Se", "4i", 0.4823, 0, 0.223]], "relaxed_in": "r²SCAN+rVV10", "starting_structure": "a calculated one from the Alexandria database"}, "values": {"band_gap_eV": 2.22, "gap_type": "direct", "least_direct_gap_eV": 2.22, "band_gap_with_spin_orbit_eV": null}, "ground_state": {"method": "r²SCAN+rVV10", "program": "dft", "energy_above_hull_meV_per_atom": 0, "band_gap_eV": 0.87, "band_gap_with_spin_orbit_eV": 0.73, "magnetic_order": "antiferromagnetic"}, "notes_on_the_results": {"notes": ["HSE06 with spin–orbit coupling isn't set up here for magnets. The change that the coupling makes in r²SCAN+rVV10 would leave a gap of 2.08 eV, but what it does to this partly filled shell there needn't hold in HSE06.", "The remaining notes are on the crystal's structure and ground state.", "The ground state's moments on protactinium are the spins alone, without the orbital moments that spin–orbit coupling brings. The real moments on protactinium, and their order, may be quite different, or they may vanish."]}, "run_times": {"this_property": ["HSE06 single point with band energies, 2 runs (18 atoms, 18 k-points, bands at 9 k-points, spin-polarised): 5.4 to 6.0 min each on 32 vCPUs (AMD EPYC).", "PBEsol+U single point, 2 runs (18 atoms, 8 k-points, spin-polarised): 33 s to 1.8 min each on 4 vCPUs (Intel Xeon).", "PBEsol+U single point (18 atoms, 8 k-points, spin-polarised): 93 s on 16 vCPUs (Intel Xeon).", "PBEsol+U search for the lowest filling of the orbitals (18 atoms, 8 k-points, spin-polarised, light settings): 7.9 min on 4 vCPUs (Intel Xeon).", "Together these used 7.2 vCPU-hours."]}}